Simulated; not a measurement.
{"step": "RhCp(CO)2* → Rh(cyclo[CCHCHCHCH])(CO)2* + H*", "abbreviations": {"Cp": "cyclopentadienyl, C5H5"}, "face": "MnP-type RhSi(011)", "about": "Part of a network of reactions for the thermal atomic layer deposition of RhSi on itself. The slab was cut from the crystal at rev-vdW-DF2's lattice (a = 5.570, b = 3.107, c = 6.393 Å), and is 7.0 Å thick, with its lowest 50% of atoms held and Si outermost. In rev-vdW-DF2 it had the lowest surface energy of 38 endings of 9 low-index faces that aren't polar, each in its smallest cell, at chemical potentials midway between those of the film's equilibria with its two neighbouring solids. In rev-vdW-DF2's tests of this slab with Cl, CO and an adatom, a finer k-mesh than the energies' moved an energy of adsorption by up to 0.02 eV (1.2%), and more held layers by 0.05 eV (3.8%), where the percentages are of those energies' mean size. The film is taken to be this form of the crystal, though it may grow in another, or be amorphous.", "method": "Plane-wave PAW DFT in our DFT code. rev-vdW-DF2 made the structures and vibrations, from starts that learned potentials proposed, and r²SCAN+rVV10, optB88-vdW and RPBE are single points on those structures. optB88-vdW is close kin to rev-vdW-DF2, so their agreement shows little, and RPBE has no dispersion, so it binds large fragments too weakly. A star marks what is adsorbed. Each fragment is alone in its cell on a clean face, where a film that grows is crowded and rough. Energies are electronic, with no zero-point energy unless they say so. The slab is Rh48Si48, with its lowest 48 atoms held, in a cell of 1.58 nm² by 25 Å, with a dipole correction. Its k-mesh is 2×2 shifted for structures and 2×2 shifted for energies, which are extrapolated from a Gaussian smearing of 0.2 eV. Each energy had a search for lower electronic states. rev-vdW-DF2's also tested for a magnet, and the other methods have spin only where it found one. Wavenumbers are with the slab held still, so by the reduced mass the stretch of a bond to one of its atoms is too low, by up to about half where that atom is much the lighter. Reactants and products are each at their lowest found, and apart, from runs that aren't among those timed here. For a metal complex that any cycle doses, a whole silane, H2, O2, O3 and N2O, that is only among the forms in which it lands from the gas. Free molecules and solids were relaxed in rev-vdW-DF2 too, in cells and meshes of their own, and each method has one cutoff for them and the slab. Atoms count as bonded within 1.22 times the sum of their covalent radii plus 0.1 Å, and hollows of different stacking aren't told apart.", "search": "The learned potential PET-MAD began 18 scans and 40 guesses with the bonds half made, and refined the lowest, which it also tried at 24 other places. Another learned potential climbed from 32 copies of the lowest tops. DFT tried 4 of the lowest paths, and a lower one may exist. Moves between sites and conformers are taken to be faster than the step. One calculator jumped between all these structures, which is the likely cause of any warning on its trajectory's energy.", "known_errors": ["Against 15 barriers of small molecules on Ru, Rh, Ir and NiAl, derived from measurements (three are those of functionals that match molecular beams, one of them RPBE), the mean absolute error was 0.41 eV (46% of the mean size) in rev-vdW-DF2, 0.50 (55%) in r²SCAN+rVV10, 0.35 (39%) in optB88-vdW and 0.16 (18%) in RPBE. On average rev-vdW-DF2 put the 7 from the gas 0.56 eV (77%) too low, the 5 splittings on the surface 0.29 eV (31%) too low and the 3 recombinations 0.28 eV (22%) too high. In rev-vdW-DF2, 29 differences between them of over 0.2 eV (0.87 on average) were 58% off, and 86% had the right sign. So rev-vdW-DF2 missed our pass mark (0.2 eV and 25%, with differences under 50% off and 85% right in sign). RPBE met it. Trends between faces are barely tested. No measured case had a halogen, a precursor or a large ligand, or was on Mo or a silicide.", "In all 26 whole reactions that were checked against tabulated enthalpies (of metal halides, carbonyls and RuO₄), all four methods put the way from the gaseous precursor to the film too far uphill, by a mean 1.6 to 1.9 eV a molecule (47% to 57% of the mean size). Their spread doesn't show this error, and how it's shared among the steps is unknown.", "A random 162 steps were searched again on PET-MAD alone, about three times as hard and from another seed. In rev-vdW-DF2 its top was over 0.1 eV lower (about 14% of a typical barrier) in 24, and that much higher in 11. Only 10 of the lower ones were converged saddles that lead to the products, and those were at most 0.5 eV lower.", "As a test of the program alone, VASP made r²SCAN+rVV10 single points on the same structures for 1099 steps of smaller fragments without spin. Its barriers differed from our DFT code's by a mean 0.004 eV (0.6% of their mean size), and by at most 0.03."], "outcome": "The top is a saddle that was converged on DFT's forces, with a negative curvature along its mode. DFT relaxations from its two sides gave the structures before and after it. Those could stop at 0.05 eV/Å, so either may be a shelf and no true minimum.", "top_above_the_reactants_eV": {"rev-vdW-DF2": 1.4, "r²SCAN+rVV10": 1.5, "optB88-vdW": 1.45, "RPBE": 1.5, "range": "0.10 eV, 7% of their mean size (0.10 eV without RPBE)"}, "top_above_the_free_molecule_eV": {"rev-vdW-DF2": -0.57, "r²SCAN+rVV10": -0.72, "optB88-vdW": -0.56, "RPBE": 1.05, "range": "1.77 eV, 244% of their mean size (0.16 eV without RPBE)", "signs": "differ, but only by RPBE's"}, "reaction_energy_eV": {"rev-vdW-DF2": -0.4, "r²SCAN+rVV10": -0.47, "optB88-vdW": -0.31, "RPBE": -0.14, "range": "0.33 eV, 100% of their mean size (0.16 eV without RPBE)", "signs": "agree"}, "rates": {"about": "By transition-state theory, at kT/h over the highest in free energy of the top and the two sides, with no tunnelling, diffusion or count of equivalent paths. Where two fragments meet, a constant is per site, and is to be multiplied by both coverages. The adsorbate's atoms vibrate harmonically on a rigid slab, with imaginary modes and those under 50 cm⁻¹ raised to that, which understates the entropy of what is loosely bound.", "°C": [200, 300, 400], "forward": {"rev-vdW-DF2_zero_point_change_to_the_top_eV": -0.14, "rev-vdW-DF2_prefactor_over_the_top_at_300_°C_per_s": "2.7e+12", "log10_rate_constant_per_s": {"rev-vdW-DF2": [-1.1, 1.3, 3.0], "r²SCAN+rVV10": [-2.1, 0.5, 2.3], "optB88-vdW": [-1.6, 0.9, 2.7], "RPBE": [-2.2, 0.4, 2.3], "range": [1.1, 0.9, 0.7], "range_without_RPBE": [1.0, 0.8, 0.7]}}, "backward": {"rev-vdW-DF2_zero_point_change_to_the_top_eV": 0.0, "rev-vdW-DF2_prefactor_over_the_top_at_300_°C_per_s": "1.0e+13", "log10_rate_constant_per_s": {"rev-vdW-DF2": [-6.3, -2.9, -0.5], "r²SCAN+rVV10": [-8.0, -4.3, -1.7], "optB88-vdW": [-5.9, -2.5, -0.2], "RPBE": [-4.6, -1.5, 0.7], "range": [3.4, 2.8, 2.4], "range_without_RPBE": [2.1, 1.8, 1.5]}}, "from_the_gas": {"about": "Of an ideal gas that is trapped at every collision, and then either leaves or takes this step, on 15 sites a nm².", "collisions_per_site_and_s_at_10_Pa": [5400.0, 4900.0, 4500.0], "log10_chance_per_collision": {"rev-vdW-DF2": [0.0, -0.4, -0.9], "r²SCAN+rVV10": [0.0, 0.0, -0.2], "optB88-vdW": [-0.1, -0.4, -1.0], "RPBE": [-16.3, -14.4, -13.0], "range": [16.3, 14.4, 12.8], "range_without_RPBE": [0.1, 0.4, 0.8]}}}, "in_rev-vdW-DF2": {"apart": {"RhCp(CO)2*": "Rh to 2 Rh and 1 Si; C to 1 Rh (×2)", "Rh(cyclo[CCHCHCHCH])(CO)2*": "Rh to 4 Rh and 2 Si; C to 1 Rh (×2); C to 1 Si (×2)", "H*": "H to 1 Si"}, "along_the_path": {"before": {"eV_against_the_top_on_the_structures_mesh": -1.13, "parting_C8–H9_Å": 1.09, "bonded": "Rh to 1 Rh and 1 Si; C to 1 Rh"}, "top": {"eV_against_the_top_on_the_structures_mesh": 0.0, "parting_C8–H9_Å": 1.63, "bonded": "Rh to 1 Rh and 1 Si; C to 1 Rh (×2); H to 1 Rh"}, "after": {"eV_against_the_top_on_the_structures_mesh": -0.22, "parting_C8–H9_Å": 2.35, "bonded": "Rh to 1 Rh and 1 Si; C to 1 Rh (×2); H to 1 Rh and 1 Si"}}, "at_the_top": {"bonds_to_the_slab_Å": {"Rh1–Si(s)": [2.41], "Rh1–Rh(s)": [2.8], "C8–Rh(s)": [2.16], "H9–Rh(s)": [1.61], "C12–Rh(s)": [1.97]}, "own_bonds_Å": {"Rh1–C2": 2.3, "Rh1–C4": 2.21, "C2–C4": 1.44, "Rh1–C6": 2.27, "C4–C6": 1.43, "Rh1–C8": 2.34, "C6–C8": 1.44, "Rh1–C10": 2.33, "C2–C10": 1.41, "C8–C10": 1.46, "Rh1–C12": 2.21, "C12–O13": 1.17, "Rh1–C14": 1.85, "C14–O15": 1.15}, "bader_charge_e": -0.41, "bader_charges_e": {"Rh1": 0.29, "C2": -0.08, "C4": -0.1, "C6": -0.09, "C8": -0.21, "C10": -0.08, "C12": 0.83, "O13": -1.12, "C14": 0.97, "O15": -1.11}, "work_function_eV": {"clean": 4.84, "with_it": 4.33}, "d_band_centre_of_the_bonded_atoms_when_clean_eV": -2.07, "largest_move_of_a_slab_atom_Å": 0.43, "wavenumbers_cm-1": "701i 50 70 73 85 100 121 150 194 202 212 273 324 340 344 396 435 473 482 497 501 569 596 778 812 815 831 875 900 990 1020 1047 1098 1168 1267 1317 1373 1390 1835 1843 2002 3123 3125 3136 3151", "structure_Å": "Rh1 0.00 0.00 2.19; C2 1.50 -0.42 3.89; H3 1.24 -1.06 4.73; C4 1.20 0.99 3.76; H5 0.74 1.61 4.51; C6 1.73 1.44 2.50; H7 1.71 2.46 2.14; C8 2.29 0.32 1.80; H9 3.77 0.83 1.34; C10 2.12 -0.82 2.69; H11 2.41 -1.84 2.45; C12 -0.50 -2.07 1.59; O13 -0.46 -2.99 2.31; C14 -1.71 0.27 2.85; O15 -2.77 0.45 3.28; Rh(s) -0.83 -1.25 -0.17; Si(s) -0.65 1.15 0.18; Rh(s) 3.29 0.31 -0.12"}}, "doubts": ["Some of these results are doubtful; see the notes after them."], "notes_on_the_results": {"doubts": ["Rh(cyclo[CCHCHCHCH])(CO)2* has a ring that lies on the slab, and holds its Rh by only one carbon, so it's well on the way to splitting."]}, "run_times": ["a search for a fragment's poses with the learned potential PET-MAD (111 atoms): 2,179 s on 16 vCPUs (AMD EPYC).", "a search for a step's saddles with the learned potential PET-MAD (111 atoms): 689 s on 16 vCPUs (AMD EPYC).", "rev-vdW-DF2 search for a saddle and its ends in our DFT code, with the learned potential PET-MAD choosing the steps, 2 runs (111 atoms): 828 to 1,862 s each on 16 vCPUs (AMD EPYC).", "rev-vdW-DF2 relaxation of a slab in our DFT code (96 atoms): 34 s on 16 vCPUs (AMD EPYC).", "rev-vdW-DF2 single point on a slab in our DFT code, with a search for lower electronic states, 3 runs (96 to 111 atoms): 30 to 379 s each on 16 vCPUs (AMD EPYC).", "r²SCAN+rVV10 single point on a slab in our DFT code, with a search for lower electronic states, 2 runs (96 to 111 atoms): 138 to 216 s each on 16 vCPUs (AMD EPYC).", "optB88-vdW single point on a slab in our DFT code, with a search for lower electronic states, 2 runs (96 to 111 atoms): 26 to 40 s each on 16 vCPUs (AMD EPYC).", "RPBE single point on a slab in our DFT code, with a search for lower electronic states, 2 runs (96 to 111 atoms): 19 to 32 s each on 16 vCPUs (AMD EPYC).", "searches for saddles and their ends with a learned potential, and not DFT (111 atoms): 25 s on one shared H100.", "rev-vdW-DF2 force constants of an adsorbate by finite differences in our DFT code, 3 runs (111 atoms): 530 to 739 s each on 16 vCPUs (AMD EPYC)."]}